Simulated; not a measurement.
{"formula": "CH8N4O4S", "space_group": "P-1", "property": "band gap under pressure", "method": {"name": "r²SCAN+rVV10, from cells of slightly less and more volume with the shape and atoms relaxed, at 0 K", "program": "dft", "known_error": "In our tests of r²SCAN on nine mostly stiff crystals without moments, the gap's dE/d ln V was on average 1.0 eV from the measured one and its dE/dP 7 meV per GPa, though a soft crystal's error per GPa can be many times that."}, "notes": ["Its molecules, chains or layers are only weakly bound to one another, so the modulus, and any slope per GPa, is rough.", "The remaining notes are on the crystal's structure and ground state.", "In a crystal of molecules, the gap in r²SCAN+rVV10 was typically 35 to 45% narrower than by G₀W₀ in our tests."], "caution": "Some of these results are doubtful; see the notes after them.", "values": {"gap_slope_with_pressure_meV_per_GPa": 24.9, "gap_slope_with_log_volume_eV": -0.41, "least_direct_gap_slope_with_log_volume_eV": null, "hydrostatic_bulk_modulus_GPa": 16.4}, "structure": {"cell": {"a": 5.87, "b": 7.38, "c": 7.606, "alpha": 106.92, "beta": 103.09, "gamma": 94.4}, "sites": [["C", "2i", 0.1722, 0.41, 0.2511], ["H", "2i", 0.0868, 0.7511, 0.689], ["H", "2i", 0.0997, 0.6454, 0.1681], ["H", "2i", 0.1425, 0.5283, 0.7131], ["H", "2i", 0.1655, 0.0355, 0.2389], ["H", "2i", 0.2751, 0.1904, 0.4689], ["H", "2i", 0.3883, 0.5963, 0.1902], ["H", "2i", 0.4238, 0.2665, 0.1572], ["H", "2i", 0.4641, 0.0849, 0.3457], ["O", "2i", 0.0585, 0.1485, 0.8692], ["O", "2i", 0.2638, 0.2988, 0.6918], ["O", "2i", 0.2569, 0.9603, 0.6473], ["O", "2i", 0.4881, 0.1962, 0.9434], ["N", "2i", 0.0304, 0.6268, 0.7101], ["N", "2i", 0.2205, 0.5581, 0.194], ["N", "2i", 0.3048, 0.1417, 0.3328], ["N", "2i", 0.35, 0.3028, 0.2727], ["S", "2i", 0.2669, 0.1503, 0.7904]], "relaxed_in": "r²SCAN+rVV10", "starting_structure": "a calculated one from the Materials Project"}, "ground_state": {"method": "r²SCAN+rVV10", "program": "dft", "energy_above_hull_meV_per_atom": 97, "band_gap_eV": 5.82, "magnetic_order": "none"}, "notes_on_the_results": {"notes": ["With 2% less and more volume (steps of 0.02 in ln V), and the shape and atoms relaxed, the pressure changes by +0.36 and −0.30 GPa, which is a bulk modulus of 16.4 GPa. Each 1% of volume changes a by 0.15%, b by 0.10% and c by 0.38%, and the angles too.", "The r²SCAN+rVV10 gap changes by +6 meV when squeezed and by −11 meV when stretched, so dE/d ln V is −0.41 eV and dE/dP is 24.9 meV per GPa. The two sides differ, so that slope is rough.", "The least direct gap changes by +6 meV when squeezed and by −16 meV when stretched. Those make no single slope. The squeezed side alone gives a dE/d ln V of −0.30 eV and the stretched side −0.80, and neither counts as a result.", "A slope of under 1 eV in the volume is within the method's error, so even its sign is unsure."]}, "run_times": {"this_property": ["r²SCAN+rVV10 relaxation in a fixed cell, 11 runs (36 atoms, 140 k-points): from 8 s (1 step) to 82 s (7 steps) on 16 vCPUs, summing to 8.0 min.", "r²SCAN+rVV10 single point with band energies, 3 runs (36 atoms, 36 k-points): from 7 s to 20 s (both of those: bands at 81 k-points) on 16 vCPUs, summing to 38 s.", "Together these used 2.3 vCPU-hours."]}}